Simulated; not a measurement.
{"molecule": "NbI", "what": "The cross section and rate for the ionisation of niobium monoiodide by electrons, with its polarisability, in the gas", "formula": "INb", "about": "Each species is calculated as one molecule in vacuum, in its lowest form found. Molecules are chosen to fill series, and some have never been made.", "series": ["The ions of MI, in the gas", "The ions of NbX, in the gas", "The ions of NbIₙ, in the gas"], "method": {"structure": "The lowest form found of the neutral, a quintet, from starts that the learned potential OrbMol-v2 proposed. It was relaxed in ωB97X-D3(BJ), in PySCF.", "cross_section": "The binary-encounter-Bethe (BEB) model of Kim and Rudd (Phys. Rev. A 50, 3954), a formula with no fitted constant, on the binding and kinetic energies of Hartree–Fock orbitals from PySCF 2.15.1. Those are in def2-TZVP. The level with the largest share (68%) of the orbital that ωB97X-D3(BJ)'s ion lacks is moved to ωB97M-V's vertical ionisation energy, as is any that lies above that, and the others keep Hartree–Fock's energies, which are often too deep. The rates depend strongly on those levels, so they're rougher than the peak. It's the total over all the ions that a collision gives, but leaves out excitation followed by autoionisation. Orbitals of like energies are listed together. Atoms beyond Ne have that basis uncontracted, and SBKJC core potentials, after Huo and Kim (Chem. Phys. Lett. 319, 576). Ionisation from those cores is left out.", "on_G₀W₀'s_levels": "The same sum, on ωB97X-D3(BJ)'s orbitals in that basis, with their binding energies from PySCF's G₀W₀ (density-fitted, by analytic continuation), and with no level moved. Each estimates a band of the photoelectron spectrum, without spin–orbit coupling, though beyond about 20 eV a real band often breaks up into satellites. Levels that DFT puts deeper than 40 eV only keep DFT's energies, and are marked so. A level's make-up is Löwdin's, in the free atoms' orbitals. Each spin has levels of its own, which only roughly stand for the ion's multiplets.", "dipole_and_polarisability": "ωB97M-V without its VV10 term, in PySCF, with all electrons in x2c-TZVPPall and diffuse functions. The polarisability is the electronic part alone, from the dipole in small static fields."}, "checks_against_measurements": ["On 1 measured peak cross section of a transition metal's compound, BEB on Hartree–Fock's levels is off by 0.30 Å² (2.0%), but that is too few to judge. BEB on G₀W₀'s levels is off by 9.7%.", "The rates, and the cross sections away from the peak, aren't checked.", "On 23 measured first photoelectron bands of transition metals' compounds (mostly closed shells), G₀W₀ is off by a mean of 0.25 eV (2.6%) and at most 0.7 eV, which passes the limit of 5% that was set beforehand. Their deeper levels aren't checked.", "On 16 measured polarisabilities (of hydrides, halides, three metallocenes and OsO4), ωB97M-V is off by a mean of 0.31 Å³ (3.6%), which passes the limit of 6% that was set beforehand, as do its trends. It had no case like this one, so this counts as unchecked."], "vertical_ionisation_energy_eV": {"ωB97M-V": 7.11, "PBE0-D3(BJ)": 7.12, "r²SCAN-D4": 7.11, "B2GP-PLYP-D3(BJ)": 6.98, "CCSD(T)": 7.0}, "Hartree–Fock_orbitals_[binding_eV,kinetic_eV,electrons]": [[7.6, 21.4, 1], [8.4, 28.0, 1, "moved to the ionisation energy"], [9.3, 36.9, 1], [9.4, 44.1, 1], [9.7, 12.7, 3], [10.7, 15.8, 1], [10.8, 28.6, 1], [11.2, 23.5, 1], [23.2, 11.0, 2], [41.8, 46.4, 2], [43.1, 45.3, 1], [47.5, 44.6, 3], [72.2, 31.0, 1], [76.1, 30.3, 1]], "BEB_cross_section_Å²": {"8 eV": 0.212, "10 eV": 1.06, "12 eV": 2.82, "15 eV": 5.29, "20 eV": 8.1, "30 eV": 10.9, "50 eV": 12.1, "70 eV": 11.8, "100 eV": 10.7, "200 eV": 7.88, "500 eV": 4.38, "1000 eV": 2.6}, "its_peak": {"eV": 52, "Å²": 12.1}, "BEB_rate_coefficient_for_Maxwellian_electrons_m³_per_s": {"kT = 2 eV": {"value": 1.4e-15, "with_the_methods'_highest_and_lowest_ionisation_energies": [1.4e-15, 1.5e-15]}, "kT = 3 eV": {"value": 7.7e-15, "with_the_methods'_highest_and_lowest_ionisation_energies": [7.7e-15, 7.9e-15]}, "kT = 5 eV": {"value": 3.4e-14, "with_the_methods'_highest_and_lowest_ionisation_energies": [3.4e-14, 3.5e-14]}, "kT = 10 eV": {"value": 1.3e-13, "with_the_methods'_highest_and_lowest_ionisation_energies": [1.3e-13, 1.3e-13]}}, "on_G₀W₀'s_levels": {"G₀W₀_levels_[binding_eV,kinetic_eV,electrons,make-up]": [[7.2, 37.3, 1, "68% Nb 4d, 29% I 5p"], [7.3, 26.7, 1, "51% Nb 4d, 45% Nb 5s"], [7.6, 43.4, 1, "99% Nb 4d"], [7.8, 39.2, 1, "85% Nb 4d"], [9.4, 13.2, 3, "92% I 5p"], [9.8, 18.5, 1, "70% I 5p, 29% Nb 4d"], [10.2, 16.5, 1, "84% I 5p"], [10.5, 19.1, 1, "76% I 5p"], [20.0, 11.2, 2, "92% I 5s"], [37.6, 45.9, 1, "100% Nb 4p"], [38.8, 45.5, 2, "100% Nb 4p"], [41.5, 44.9, 3, "100% Nb 4p", "DFT's"], [64.5, 31.1, 1, "99% Nb 4s", "DFT's"], [66.5, 30.8, 1, "99% Nb 4s", "DFT's"]], "BEB_cross_section_Å²": {"8 eV": 0.287, "10 eV": 1.53, "12 eV": 3.6, "15 eV": 6.27, "20 eV": 9.23, "30 eV": 12.2, "50 eV": 13.5, "70 eV": 13.1, "100 eV": 11.9, "200 eV": 8.71, "500 eV": 4.82, "1000 eV": 2.85}, "its_peak": {"eV": 51, "Å²": 13.5}, "BEB_rate_coefficient_for_Maxwellian_electrons_m³_per_s": {"kT = 2 eV": 1.8e-15, "kT = 3 eV": 9.5e-15, "kT = 5 eV": 4.1e-14, "kT = 10 eV": 1.4e-13}, "agreement": "Its first level, at 7.19 eV, is 1% above ωB97M-V's vertical ionisation energy without its spin–orbit shift. Its peak is 12% above that on Hartree–Fock's levels, and its rate at kT = 3 eV is 23% above theirs."}, "in_ωB97M-V": {"dipole_moment_D": 4.48, "mean_polarisability_Å³": 16.4}, "atoms_in_ωB97X-D3(BJ)_Å": "Nb 0.000 0.000 0.000; I -2.562 0.090 -0.522", "run_times": ["ωB97X-D3(BJ) relaxations of a neutral species, with its vibrations, and its single points in four functionals and with spin–orbit coupling, and its ions at that structure, its Hartree–Fock orbitals and its dipole in small fields, in PySCF (2 atoms): 601 s on 4 vCPUs (AMD EPYC).", "ωB97X-D3(BJ) single points of a neutral and its cation, with the neutral's Hartree–Fock orbitals and G0W0 levels, in PySCF (2 atoms): 25 s on 4 vCPUs (AMD EPYC)."]}